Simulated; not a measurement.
{"formula": "Li2USnCl8", "space_group": "P-1", "property": "band gap", "method": {"name": "HSE06, without phonons or spin–orbit coupling", "program": "dft", "known_error": "We have no test on such magnets, and in our tests on four magnetic dioxides of actinides HSE06 missed the measured gap by 0.3 eV on average."}, "notes": ["The least direct gap is taken within one spin.", "Spin–orbit coupling, which is left out, splits a partly filled f shell, and may change this gap markedly.", "Coordinates of k are in the reciprocal axes of the conventional cell.", "The remaining notes are on the crystal's structure and ground state.", "The ground state's moments on uranium are the spins alone, without the orbital moments that spin–orbit coupling brings. The real moments on uranium, and their order, may be quite different, or they may vanish.", "r²SCAN+U can choose the wrong magnetic order, or give one to a crystal that really has none."], "caution": "The crystal's structure or ground state is in some doubt; see the notes after the results.", "values": {"band_gap_eV": 2.72, "gap_type": "indirect", "valence_top_at": "zone-boundary point k = (0.5, 0, −0.5)", "conduction_bottom_at": "Γ", "least_direct_gap_eV": 2.77, "least_direct_gap_at": "zone-boundary point k = (0.5, 0, −0.5)", "band_gap_with_spin_orbit_eV": null, "sizes_of_the_largest_moments_within_atomic_spheres_μB": {"U": 1.87}}, "structure": {"cell": {"a": 6.456, "b": 6.639, "c": 8.515, "alpha": 107.36, "beta": 90.18, "gamma": 101.28}, "sites": [["Li", "2i", 0.4523, 0.6398, 0.6715], ["U", "1a", 0, 0, 0], ["Sn", "1b", 0, 0, 0.5], ["Cl", "2i", 0.1114, 0.7726, 0.1783], ["Cl", "2i", 0.1132, 0.7555, 0.7086], ["Cl", "2i", 0.3739, 0.2494, 0.0598], ["Cl", "2i", 0.3992, 0.2645, 0.5533]], "relaxed_in": "r²SCAN+U (U = 1 eV on uranium)", "starting_structure": "a calculated one from the Alexandria database"}, "ground_state": {"method": "r²SCAN+U", "program": "dft", "energy_above_hull_meV_per_atom": 36, "band_gap_eV": 1.5, "band_gap_with_spin_orbit_eV": 1.49, "magnetic_order": "ferromagnetic", "kind_of_order_is_decided_in_this_method": false}, "notes_on_the_results": {"notes": ["Both edges belong to the majority spin.", "HSE06 with spin–orbit coupling isn't set up here for magnets. The change that the coupling makes in r²SCAN+U would leave a gap of 2.71 eV, but what it does to this partly filled shell there needn't hold in HSE06.", "The remaining notes are on the crystal's structure and ground state.", "The magnetic order is undecided, since the lowest states are too close to rank with confidence.", "The gap depends on the order: in r²SCAN+U and on the same k-points, another state, with opposed spins and no net moment, has a gap that is 0.08 eV wider."]}, "run_times": {"this_property": ["HSE06 single point with band energies, 2 runs (12 atoms, 24 k-points, bands at 4 k-points, spin-polarised): 14 to 24 min each on 16 vCPUs (Intel Xeon).", "PBEsol+U single point, 2 runs (12 atoms, 12 k-points, spin-polarised): 28 s to 2.1 min each on 4 vCPUs (Intel Xeon).", "PBEsol+U search for the lowest filling of the orbitals (12 atoms, 12 k-points, spin-polarised, light settings): 2.5 min on 4 vCPUs (Intel Xeon).", "Together these used 10 vCPU-hours."]}}